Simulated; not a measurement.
{"formula": "K3Re2NCl10", "space_group": "I4/mmm", "property": "magnetic ground state among collinear orders", "method": {"name": "r²SCAN+rVV10", "program": "dft", "known_error": "On insulators without a U in our tests, it told rightly whether a magnet has a net moment or is an antiferromagnet in 124 of 135, missed measured ordered moments by 0.4 μB on average, and gave an order to 9 of 22 that really have none. Its competing phases and elements may have used any of our builds. Put on one zero, their energies agreed within 0.13 meV per atom in nine of ten, but about one magnetic run in fifty ended in another state."}, "notes": ["The moments are spins alone, and a site's is that within a sphere whose radius is about 0.4 of its atom's shortest bond. That holds only a third to three quarters of a 4d or 5d ion's spin.", "A label such as Cl2 counts that element's sites, in the structure's order.", "The values with spin–orbit coupling rest on a further run, with no atom moved and the spins started along c. All the others leave it out.", "Without a U, the gap in r²SCAN+rVV10 of a compound with moments on an open d shell can be several times too narrow.", "With spin–orbit coupling a gap in r²SCAN+rVV10 is usually too narrow, so it needn't be nearer the real one than the gap without.", "The magnetic orders were compared without spin–orbit coupling, which is strong on Re, and can change which is lowest."], "caution": "Some of these results are doubtful; see the notes after them.", "values": {"magnetic_order": "antiferromagnetic", "kind_of_order_is_decided_in_this_method": true, "net_moment_μB_per_formula_unit": 0.0, "site_moments_μB": {"Re": [0.78, -0.78], "N": [0.27, -0.27], "Cl2": [0.06, -0.06]}, "with_spin_orbit": {"sizes_of_spin_moments_μB": {"Re": 0.76, "N": 0.27}}, "without_it_on_the_same_k_points": {"sizes_of_spin_moments_μB": {"Re": 0.78, "N": 0.27}}, "list_of_orders": [{"order": "the ground state's order (spins opposed in none of the Re–Re pairs at 3.59 Å, all at 6.91 Å and half at 7.04 Å)", "energy_meV_per_magnetic_atom": -11.8}, {"order": "spins opposed in none of the Re–Re pairs at 3.59 Å, half at 6.91 Å and half at 7.04 Å", "energy_meV_per_magnetic_atom": -6.8}, {"order": "spins opposed in none of the Re–Re pairs at 3.59 Å, none at 6.91 Å and all at 7.04 Å", "energy_meV_per_magnetic_atom": -3.3}, {"order": "parallel spins", "energy_meV_per_magnetic_atom": 0}, {"order": "spins opposed in all of the Re–Re pairs at 3.59 Å, all at 6.91 Å and half at 7.04 Å (0.4 μB on Re)", "energy_meV_per_magnetic_atom": 380}]}, "structure": {"cell": {"a": 6.912, "c": 17.307}, "sites": [["K", "2a", 0, 0, 0], ["K", "4d", 0, 0.5, 0.25], ["Re", "4e", 0, 0, 0.3964], ["N", "2b", 0, 0, 0.5], ["Cl", "4e", 0, 0, 0.2546], ["Cl", "16m", 0.2402, 0.2402, 0.3872]], "relaxed_in": "r²SCAN+rVV10", "starting_structure": "a calculated one, made by putting other elements into a structure from the Materials Project or the Crystallography Open Database and relaxing it with the learned potential PET-OMat"}, "ground_state": {"method": "r²SCAN+rVV10", "program": "dft", "energy_above_hull_meV_per_atom": 2}, "notes_on_the_results": {"notes": ["By their coarse meshes of k-points, the list's energies can be several meV off.", "Spins are parallel out to 3.59 Å, and opposed in all of the Re–Re pairs at 6.91 Å and in half at 7.04 Å. The spins form alternating (110) layers, 4.9 Å apart. The pairs that N bridges at over 140° are Re–N–Re at 3.59 Å (180°), all parallel.", "This is the lowest state found from nine collinear starts. The list's distances and energies, per Re, are from rougher runs with fewer k-points, on the structure relaxed from parallel spins. With the full k-points, and relaxed only where that promised a gain, this state lies 11.8 meV per Re below parallel spins. Relaxing this order promised next to no gain, so its structure is the one to which the parallel start relaxed. The list leaves out further states, from +167 up. In the list, the state at +380 is a metal.", "The ground state's band edges weren't searched for again with spin–orbit coupling, so its gap with that may be too wide."]}}